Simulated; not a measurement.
{"film": "amorphous In–Zn oxide (In:Zn = 2:1)", "defect": "an oxygen vacancy", "method": "Plane-wave PAW DFT in VASP 6.6.1, with the potentials In_d, Ga_d_GW, Zn, O and H, at 450 eV, in a periodic amorphous cell of about 72 metal atoms, made self-consistent at the one k-point (¼, ¼, ¼). Each run begins with a rough one in PBEsol, which in a charged cell gives a BRMIX warning, as it starts from neutral atoms. Every run is a single point at a structure that r²SCAN relaxed in our DFT code, in a cell that a learned potential had quenched. A defect's structure is a minimum from a search about one site. It needn't be the lowest there, nor its charge the stable one. The cell has one defect for about 100 O, and a uniform background cancels any charge. Its O are matched to the perfect film's by the least movement, which also names any vacant site, and a distance from the defect is from the nearest of that site and its H. The O K edge is the absorption of X-rays by one O's 1s electron, in the dipole approximation, as the mean of three polarisations. The cell is made self-consistent, without spin, with a whole 1s electron or half of one taken from that O and from the cell, in the meta-GGA r²SCAN or LAK. With that density held, the empty levels are found at four special k-points. A line's energy is its level, plus the cost in total energy of the whole hole in the same functional, plus one constant for each method, which puts crystalline ZnO's highest peak at 537.6 eV, the median of seven published spectra, which span 1.1 eV. Lines are Gaussians, 1 eV wide at half height, and there are no vibrations or excitations of a second electron. Everything is for 528 to 548 eV. The edge is where the cross-section first reaches 0.25 Mb, the mean energy is weighted by it, and a peak is a maximum that stands out by 3% of the highest. An initial-state shift is the depth of r²SCAN's 1s level with no hole, less the mean in the perfect cell. For that, the levels of the half of the atoms that lie furthest from the defect are aligned with the perfect cell's. The O is the hydroxyl's, or at a vacancy the one within 4 Å whose level the vacancy changes most, up or down. It's compared with the O at the same site of the perfect film. A film's spectrum would be the mean over all its O. In, Ga and Zn count as bonded to O within 2.65, 2.35 and 2.5 Å, and to H within 2.45, 2.2 and 2.25, and H to O within 1.3.", "film's_making": "The film is modelled by 8 cubic, periodic and stoichiometric cells of 168 atoms, with no surface and no hydrogen of their own. A learned potential cooled each from a melt, at 30 K/ps from 1,900 to 700 K, at no pressure. Most compositions were cooled more slowly, but those like this one then tend to crystallise. r²SCAN relaxed the cells to zero pressure, though a cube keeps a shear stress of about 1 GPa, and aged them: it put a vacancy (neutral, and +2) or a proton at each O, or a hydride beside each metal atom, relaxed, undid that and relaxed again, and kept any form that was over 0.04 eV lower with no O–O or metal–metal bond. A wider search can still find lower ones. A sputtered or ALD film isn't made so, and its structure may differ.", "known_errors": "At three sites in r²SCAN with a whole hole, a 3×3×3 mesh in place of the four k-points changed the cross-section by 1% on average, and moved the edge and peaks by at most 0.1 eV, though a faint peak can come or go. No larger cell was tried, and no second code has repeated a spectrum.", "lab_check": "Six measured peaks of crystalline β-Ga₂O₃, In₂O₃ and Mg(OH)₂ were compared with our nearest ones. On the scale that we had fixed beforehand, from the highest peaks of ZnO and MgO, r²SCAN's with a whole hole were 1.0 eV off on average, or 30% of the peaks' spacing, which misses our bar of 15%. That matched different peaks of MgO, so after seeing the spectra we set the scale here on ZnO alone. On it the miss is 0.5 eV (15%) with a whole hole in either functional, which is no fresh test. Half a hole does as well on the oxides, but gives no separate first peak in the hydroxide. The heights weren't checked, and we found no measured spectrum of a film like these or of a defect.", "series": "O K edges: oxygen vacancies in amorphous In–Zn oxide (In:Zn = 2:1)", "cell": {"name": "cell 6, site 158", "atoms_with_no_defect": "In48 Zn24 O96", "side_Å": 13.01, "film's_density_g/cm³": 6.48}, "charge": "0", "metals_about_the_vacant_site_in_the_perfect_film": "In3", "atoms_within_4_Å_of_the_defect_or_described_below,_by_their_numbers_in_this_cell,_xyz_in_Å": "the vacant site: 0.00 0.00 0.00; In 3: 0.58 0.42 1.74; In 11: 1.75 0.43 -0.79; O 139: -1.36 -0.79 1.39; In 1: -2.12 -1.27 -0.55; O 131: -0.60 -2.34 -1.57; O 150: -0.94 2.07 1.80; Zn 51: 1.14 -2.74 -0.67; O 94: 1.00 0.73 -2.81; Zn 55: -0.35 -0.72 -2.98; O 134: -2.12 -0.01 -2.28; O 147: 2.45 -1.46 -1.53; O 137: 3.14 -0.19 0.82; O 143: 0.85 -3.00 1.20; In 15: -2.71 0.85 1.92; Zn 54: -1.58 3.12 0.22; O 152: 1.43 -0.81 3.22; O 111: 2.80 2.22 -1.17; O 78: -0.69 3.56 -1.47; In 45: -1.25 -3.28 1.90", "about_this_form": ["In r²SCAN this form's highest filled level lies 0.3 to 0.7 eV under the conduction edge. "], "O": "atom 139", "is": "the most changed O within 4 Å", "neighbours_(and_how_many_O_each_metal_has)": "In at 2.14 Å (5 O), In at 2.19 Å (5 O), In at 2.31 Å (4 O), In at 2.54 Å (6 O)", "from_the_defect_Å": 2.1, "in_the_perfect_film": "Zn at 2.16 Å (4 O), In at 2.26 Å (6 O), In at 2.32 Å (6 O), In at 2.32 Å (6 O)", "moved_from_there_Å": 0.88, "initial-state_shift_in_r²SCAN_eV": 0.47, "of_which_the_change_from_the_perfect_film_eV": 0.47, "absorption_in_the_perfect_film": {"cross-section_in_Mb_at_every_0.5_eV_from_528_eV": {"r²SCAN, whole hole": "0.00 0.00 0.00 0.00 0.02 0.07 0.21 0.43 0.76 1.02 1.03 0.93 0.80 0.67 0.65 0.63 0.58 0.64 0.76 0.75 0.71 0.66 0.58 0.53 0.51 0.47 0.41 0.34 0.29 0.26 0.23 0.22 0.23 0.28 0.34 0.36 0.33 0.32 0.35 0.35 0.32", "r²SCAN, half a hole": "0.00 0.00 0.00 0.02 0.07 0.16 0.28 0.50 0.78 0.98 1.09 1.10 0.95 0.84 0.78 0.69 0.71 0.85 0.93 0.93 0.92 0.82 0.74 0.72 0.71 0.62 0.50 0.43 0.37 0.30 0.26 0.25 0.29 0.35 0.40 0.39 0.37 0.38 0.39 0.36 0.34", "LAK, whole hole": "0.00 0.00 0.00 0.00 0.02 0.08 0.23 0.45 0.77 1.00 1.03 0.96 0.83 0.68 0.62 0.57 0.52 0.60 0.72 0.70 0.66 0.62 0.55 0.52 0.49 0.46 0.41 0.35 0.30 0.27 0.24 0.22 0.24 0.29 0.34 0.35 0.32 0.32 0.34 0.33 0.31"}, "peaks_in_eV_(and_Mb)": {"r²SCAN, whole hole": "532.7 (1.05), 537.2 (0.77), 545.3 (0.36)", "r²SCAN, half a hole": "533.3 (1.11), 537.1 (0.94), 545.1 (0.40)", "LAK, whole hole": "532.8 (1.03), 537.1 (0.72), 545.3 (0.35), 547.2 (0.34)"}, "edge_eV": {"r²SCAN, whole hole": 531.1, "r²SCAN, half a hole": 530.89, "LAK, whole hole": 531.06}, "mean_energy_eV": {"r²SCAN, whole hole": 537.78, "r²SCAN, half a hole": 537.81, "LAK, whole hole": 537.75}}, "absorption_with_the_defect": {"cross-section_in_Mb_at_every_0.5_eV_from_528_eV": {"r²SCAN, whole hole": "0.00 0.00 0.00 0.00 0.04 0.14 0.33 0.65 0.92 0.97 0.96 0.94 0.85 0.67 0.46 0.39 0.47 0.55 0.62 0.68 0.62 0.56 0.51 0.45 0.41 0.38 0.37 0.36 0.33 0.35 0.40 0.41 0.40 0.37 0.34 0.33 0.34 0.34 0.33 0.34 0.35", "r²SCAN, half a hole": "0.00 0.00 0.01 0.04 0.11 0.22 0.43 0.70 0.94 1.07 1.16 1.21 1.09 0.76 0.52 0.51 0.61 0.71 0.81 0.82 0.77 0.70 0.62 0.56 0.52 0.48 0.45 0.41 0.40 0.43 0.46 0.47 0.44 0.39 0.38 0.39 0.38 0.36 0.36 0.37 0.40", "LAK, whole hole": "0.00 0.00 0.00 0.01 0.05 0.15 0.36 0.70 0.94 0.95 0.95 0.93 0.79 0.61 0.43 0.37 0.45 0.53 0.60 0.65 0.60 0.54 0.48 0.43 0.40 0.37 0.36 0.36 0.34 0.36 0.41 0.41 0.38 0.35 0.33 0.32 0.33 0.33 0.32 0.33 0.35"}, "peaks_in_eV_(and_Mb)": {"r²SCAN, whole hole": "532.4 (0.97), 537.5 (0.68), 543.3 (0.41)", "r²SCAN, half a hole": "533.4 (1.21), 537.3 (0.83), 543.5 (0.47)", "LAK, whole hole": "532.2 (0.96), 537.5 (0.65), 543.2 (0.41)"}, "edge_eV": {"r²SCAN, whole hole": 530.83, "r²SCAN, half a hole": 530.59, "LAK, whole hole": 530.78}, "mean_energy_eV": {"r²SCAN, whole hole": 537.86, "r²SCAN, half a hole": 537.75, "LAK, whole hole": 537.82}}, "change_from_the_perfect_film_eV": {"edge": {"r²SCAN, whole hole": -0.27, "r²SCAN, half a hole": -0.3, "LAK, whole hole": -0.28}, "mean energy": {"r²SCAN, whole hole": 0.08, "r²SCAN, half a hole": -0.06, "LAK, whole hole": 0.07}}, "run_times": ["r²SCAN ground state, with core levels and field gradients, in VASP, 2 runs (167 to 168 atoms): 444 to 589 s each on 16 vCPUs (AMD EPYC, Intel Xeon).", "r²SCAN single point with a core hole, and its absorption at that density, in VASP, 2 runs (167 to 168 atoms): 1,679 to 2,028 s each on 16 vCPUs (AMD EPYC, Intel Xeon).", "r²SCAN single point with half a core hole, and its absorption at that density, in VASP, 2 runs (167 to 168 atoms): 956 to 2,459 s each on 16 vCPUs (AMD EPYC).", "LAK single point with a core hole, and its absorption at that density, in VASP, 2 runs (167 to 168 atoms): 1,783 to 2,123 s each on 16 vCPUs (Intel Xeon).", "LAK ground state, with core levels and field gradients, in VASP, 2 runs (167 to 168 atoms): 548 to 744 s each on 16 vCPUs (AMD EPYC, Intel Xeon)."]}